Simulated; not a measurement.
{"material": "amorphous Hf₀.₆Si₀.₄O₂ on GaAs", "family": "amorphous insulators on silicon, germanium and other cubic channels", "design": {"channel": "GaAs", "host": "Hf", "guest": "Si", "share": 0.4, "nitrogen": 0}, "what": "one periodic stack of amorphous Hf₀.₆Si₀.₄O₂ and GaAs(001), with two interfaces", "formula": "Ga48Hf27As40O102Si18", "method": "A stack is periodic, with two abrupt interfaces on GaAs(001), and has no native oxide, interlayer, hydrogen or fixed charge. Both of the channel's faces end in Ga. The insulator has just enough extra anions to take the electrons of the faces' cut bonds. The insulator was melted and quenched between the faces by the learned potential PET-MAD, with every mass set to 25 u, under restraints that keep the channel whole, its back bonds free of anions, the anions apart and the film unpolarised. Then r²SCAN relaxed it for up to about eight steps at one k-point, with the channel's inner planes held, and lined up the two sides by the potentials at their atoms. The insulator's edges are medians over 6 cells of the glass alone, which PET-MAD quenched and r²SCAN relaxed. They are from PBE0 with 1/ε∞ of exact exchange, in one snapshot of PET-MAD's zero-point and 300 K vibrations. The channel's edges are HSE06's at r²SCAN's lattice, with the valence edge raised as spin–orbit coupling raises r²SCAN's. The code is our DFT code, but for the channel's lattice and spin–orbit shift and the glass's ε∞, which are VASP's.", "check_against_measurements": {"summary": "This method failed its check, against internal photoemission from one group on 12 channels and photoemission from seven groups on silicon. Between channels, a change in the insulator's conduction edge over the channel's valence edge was 0.68 eV off (root mean square), where 0.5 was allowed and predicting no change gives 0.70. A change of insulator was 0.69 eV off for electrons, against 0.64, and 0.87 for holes, against 0.92. Without silica, both were about twice as far off as predicting no change. Against internal photoemission, the conduction edges of insulators other than silica lay 0.5 eV too low on silicon, on average, and 0.5 eV too high on germanium. Barriers for holes were 0.7 eV too high on average, and Al₂O₃'s and HfO₂'s on silicon 0.9 to 2.3 eV too high. Nine of the alloy channels weren't compared, SiGe among them. The channel's gap, which the barrier for electrons subtracts, is unchecked, as are the density, the permittivity and the bonds.", "properties": {}}, "caveats": ["The potential feels no long-range field, and it sets where the ions near the interface end up, and so the interface's dipole. Melting eight pairs again in r²SCAN moved their mean barriers by up to 0.7 eV, and the standard errors leave that out.", "A stack has a gap if r²SCAN gives it over 0.3 eV at its one k-point. The others are averaged in, and the mean is unsound if they are the majority.", "By our own rule, a cell is partly crystallised if its cations' strongest Bragg peak is over half a perfect crystal's. Glassy ones have 0.15 to 0.4 of it, and some lie between.", "The hybrid's gaps of these glasses can miss those of real films by about 2 eV either way. Silica's is 9.9 eV against a measured 8.9 (Afanas'ev and Stesmans, 2000)."], "this_stack": {"electron_barrier_ev": 1.875, "hole_barrier_ev": 4.267, "r2scan_gap_at_one_k_point_ev": 1.774}, "mean_of_all_stacks": {"electron_barrier_ev": 2.735, "hole_barrier_ev": 3.408, "percent_with_a_gap": 100.0}, "partly_crystallised": false, "strongest_bragg_peak_of_the_cations": 0.27, "mean_atom_of_the_channel_faces": {"bonds_to_insulator_anions": 2.062, "bonds_to_insulator_cations": 0.0, "bonds_along_the_face": 0.0, "share_with_under_four_bonds": 0.0}, "largest_force_left_ev_angstrom": 0.075, "quench_ps": 13.8, "structure_from_learned_potential": {"lattice_angstrom": [[11.336, 0.0, 0.0], [0.0, 11.336, 0.0], [0.0, 0.0, 33.324]], "sites_fractional": [["Ga", 0.004, 0.0009, 0.4225], ["Ga", 0.2099, 0.2226, 0.4318], ["Ga", 0.0064, 0.5226, 0.4213], ["Ga", 0.2455, 0.7317, 0.4223], ["Ga", 0.5051, 0.0175, 0.4205], ["Ga", 0.73, 0.2252, 0.4227], ["Ga", 0.5244, 0.4776, 0.4357], ["Ga", 0.7566, 0.8305, 0.432], ["As", 0.1203, 0.3718, 0.3857], ["As", 0.3606, 0.1327, 0.3854], ["As", 0.1308, 0.8734, 0.3826], ["As", 0.3935, 0.6149, 0.3878], ["As", 0.6237, 0.3693, 0.3826], ["As", 0.873, 0.1199, 0.3808], ["As", 0.6196, 0.883, 0.3796], ["As", 0.857, 0.6411, 0.3884], ["Ga", 0.9981, 0.2504, 0.3408], ["Ga", 0.2503, 0.0003, 0.3404], ["Ga", 0.9954, 0.7466, 0.3424], ["Ga", 0.2546, 0.4993, 0.3435], ["Ga", 0.4947, 0.2512, 0.3411], ["Ga", 0.7514, 0.0011, 0.3379], ["Ga", 0.4966, 0.7432, 0.3408], ["Ga", 0.7501, 0.5024, 0.3426], ["As", 0.125, 0.125, 0.2977], ["As", 0.375, 0.375, 0.2977], ["As", 0.125, 0.625, 0.2977], ["As", 0.375, 0.875, 0.2977], ["As", 0.625, 0.125, 0.2977], ["As", 0.875, 0.375, 0.2977], ["As", 0.625, 0.625, 0.2977], ["As", 0.875, 0.875, 0.2977], ["Ga", 0.0, 0.0, 0.2551], ["Ga", 0.25, 0.25, 0.2551], ["Ga", 0.0, 0.5, 0.2551], ["Ga", 0.25, 0.75, 0.2551], ["Ga", 0.5, 0.0, 0.2551], ["Ga", 0.75, 0.25, 0.2551], ["Ga", 0.5, 0.5, 0.2551], ["Ga", 0.75, 0.75, 0.2551], ["As", 0.125, 0.375, 0.2126], ["As", 0.375, 0.125, 0.2126], ["As", 0.125, 0.875, 0.2126], ["As", 0.375, 0.625, 0.2126], ["As", 0.625, 0.375, 0.2126], ["As", 0.875, 0.125, 0.2126], ["As", 0.625, 0.875, 0.2126], ["As", 0.875, 0.625, 0.2126], ["Ga", 0.0, 0.25, 0.1701], ["Ga", 0.25, 0.0, 0.1701], ["Ga", 0.0, 0.75, 0.1701], ["Ga", 0.25, 0.5, 0.1701], ["Ga", 0.5, 0.25, 0.1701], ["Ga", 0.75, 0.0, 0.1701], ["Ga", 0.5, 0.75, 0.1701], ["Ga", 0.75, 0.5, 0.1701], ["As", 0.125, 0.125, 0.1276], ["As", 0.375, 0.375, 0.1276], ["As", 0.125, 0.625, 0.1276], ["As", 0.375, 0.875, 0.1276], ["As", 0.625, 0.125, 0.1276], ["As", 0.875, 0.375, 0.1276], ["As", 0.625, 0.625, 0.1276], ["As", 0.875, 0.875, 0.1276], ["Ga", 0.0019, 0.0029, 0.0861], ["Ga", 0.2504, 0.2503, 0.0837], ["Ga", 0.9984, 0.5001, 0.0852], ["Ga", 0.2577, 0.7445, 0.0855], ["Ga", 0.5024, 0.0003, 0.0861], ["Ga", 0.7549, 0.2462, 0.0848], ["Ga", 0.4952, 0.5031, 0.0828], ["Ga", 0.7475, 0.7482, 0.0859], ["As", 0.1242, 0.3794, 0.0418], ["As", 0.3789, 0.1186, 0.0423], ["As", 0.1275, 0.8719, 0.0476], ["As", 0.386, 0.6427, 0.0379], ["As", 0.6252, 0.3683, 0.0447], ["As", 0.8977, 0.1397, 0.0421], ["As", 0.6351, 0.8846, 0.0429], ["As", 0.8656, 0.6213, 0.044], ["Ga", 0.9862, 0.2936, 0.9926], ["Ga", 0.2481, 0.9907, 0.0043], ["Ga", 0.9964, 0.7505, 0.0084], ["Ga", 0.2216, 0.5381, 0.0062], ["Ga", 0.506, 0.2442, 0.0015], ["Ga", 0.8001, 0.9865, 0.007], ["Ga", 0.4953, 0.8205, 0.992], ["Ga", 0.7586, 0.478, 0.002], ["O", 0.1399, 0.347, 0.8719], ["O", 0.1778, 0.5368, 0.7953], ["O", 0.5098, 0.6908, 0.5217], ["O", 0.7759, 0.0437, 0.9527], ["O", 0.4097, 0.396, 0.4606], ["O", 0.9827, 0.7408, 0.9271], ["O", 0.9857, 0.4206, 0.8106], ["O", 0.0088, 0.4902, 0.9102], ["O", 0.328, 0.596, 0.8527], ["O", 0.7515, 0.0616, 0.5282], ["O", 0.0449, 0.2758, 0.9421], ["Si", 0.7089, 0.3021, 0.6257], ["Si", 0.728, 0.5628, 0.7353], ["O", 0.9761, 0.2845, 0.5264], ["O", 0.8025, 0.9799, 0.6765], ["Si", 0.0715, 0.7331, 0.7199], ["O", 0.4062, 0.8665, 0.8932], ["Hf", 0.0385, 0.0573, 0.8376], ["O", 0.3345, 0.9857, 0.6918], ["O", 0.6321, 0.5367, 0.4706], ["O", 0.6759, 0.5443, 0.9605], ["O", 0.7865, 0.2751, 0.8041], ["O", 0.2653, 0.7457, 0.4798], ["Si", 0.3042, 0.8406, 0.9254], ["O", 0.0993, 0.5966, 0.7091], ["Si", 0.1951, 0.0672, 0.9228], ["O", 0.5623, 0.3189, 0.8597], ["Hf", 0.2896, 0.1519, 0.6889], ["Si", 0.8954, 0.6727, 0.5566], ["O", 0.2654, 0.707, 0.925], ["O", 0.6381, 0.4472, 0.7441], ["O", 0.3716, 0.061, 0.598], ["Hf", 0.1726, 0.3588, 0.816], ["Hf", 0.5977, 0.0435, 0.5035], ["O", 0.3706, 0.336, 0.9032], ["O", 0.2361, 0.1973, 0.6366], ["O", 0.8092, 0.397, 0.6156], ["O", 0.856, 0.7092, 0.8328], ["O", 0.2678, 0.7615, 0.7981], ["O", 0.4152, 0.2656, 0.7027], ["Si", 0.0672, 0.2053, 0.7522], ["Hf", 0.79, 0.0969, 0.7742], ["O", 0.405, 0.3573, 0.9831], ["O", 0.5406, 0.2412, 0.775], ["O", 0.5534, 0.5236, 0.8196], ["O", 0.0195, 0.7082, 0.7672], ["O", 0.1098, 0.9359, 0.8007], ["O", 0.4396, 0.8512, 0.7486], ["O", 0.9801, 0.9089, 0.8673], ["O", 0.5149, 0.9451, 0.5475], ["O", 0.5782, 0.0548, 0.6698], ["Hf", 0.007, 0.7852, 0.8237], ["O", 0.6401, 0.3676, 0.6635], ["O", 0.32, 0.8544, 0.5587], ["O", 0.9064, 0.8762, 0.9849], ["Hf", 0.4686, 0.1773, 0.8899], ["Hf", 0.8669, 0.3968, 0.5034], ["O", 0.1516, 0.1308, 0.7238], ["O", 0.6044, 0.8028, 0.8301], ["Si", 0.4153, 0.9329, 0.5833], ["Hf", 0.4067, 0.8183, 0.5085], ["O", 0.7814, 0.9137, 0.7578], ["O", 0.0931, 0.1131, 0.4495], ["Hf", 0.5773, 0.2992, 0.7131], ["O", 0.5306, 0.7277, 0.947], ["Si", 0.2757, 0.1684, 0.5901], ["Si", 0.3654, 0.4191, 0.943], ["O", 0.1902, 0.9227, 0.9166], ["O", 0.3607, 0.0699, 0.7666], ["Si", 0.8712, 0.3662, 0.8321], ["Hf", 0.6296, 0.3681, 0.8081], ["Hf", 0.0843, 0.1559, 0.5137], ["O", 0.1772, 0.8258, 0.7208], ["O", 0.2311, 0.2467, 0.4869], ["O", 0.8159, 0.5741, 0.5317], ["O", 0.6233, 0.1139, 0.4455], ["O", 0.3439, 0.3638, 0.8199], ["Hf", 0.1092, 0.6259, 0.924], ["Hf", 0.5777, 0.8425, 0.895], ["Si", 0.6377, 0.0541, 0.9403], ["Hf", 0.0282, 0.5148, 0.7557], ["O", 0.4665, 0.5134, 0.9238], ["O", 0.996, 0.501, 0.4777], ["Hf", 0.8003, 0.8316, 0.7046], ["O", 0.6395, 0.5874, 0.5928], ["O", 0.9615, 0.7815, 0.6947], ["Si", 0.5801, 0.6003, 0.933], ["Hf", 0.3431, 0.365, 0.5142], ["O", 0.5664, 0.1764, 0.9521], ["Hf", 0.9001, 0.8881, 0.9224], ["O", 0.443, 0.1188, 0.8361], ["O", 0.3449, 0.8793, 0.9731], ["O", 0.0964, 0.3469, 0.7479], ["O", 0.8877, 0.6447, 0.6049], ["Si", 0.2304, 0.6472, 0.8231], ["O", 0.7656, 0.1797, 0.6416], ["Hf", 0.7603, 0.5589, 0.6296], ["Si", 0.716, 0.0915, 0.6748], ["O", 0.3293, 0.1084, 0.9147], ["Si", 0.5901, 0.3093, 0.5468], ["O", 0.5035, 0.426, 0.5414], ["O", 0.9127, 0.3045, 0.8734], ["O", 0.1623, 0.0824, 0.9698], ["O", 0.818, 0.3102, 0.4573], ["Hf", 0.625, 0.5627, 0.5297], ["O", 0.4642, 0.8637, 0.6232], ["O", 0.6932, 0.8819, 0.4804], ["O", 0.4574, 0.9511, 0.4698], ["O", 0.711, 0.373, 0.5332], ["O", 0.2429, 0.4874, 0.9512], ["O", 0.7685, 0.4685, 0.8357], ["O", 0.6189, 0.6441, 0.8877], ["O", 0.7056, 0.1676, 0.718], ["O", 0.6045, 0.0459, 0.8922], ["Si", 0.0252, 0.3516, 0.9023], ["Hf", 0.134, 0.613, 0.4979], ["Si", 0.477, 0.1131, 0.7898], ["O", 0.1178, 0.6818, 0.8534], ["O", 0.0028, 0.0059, 0.5154], ["O", 0.126, 0.6281, 0.4363], ["O", 0.0296, 0.671, 0.5401], ["O", 0.1025, 0.1111, 0.8891], ["O", 0.8566, 0.5128, 0.7467], ["O", 0.74, 0.624, 0.6908], ["O", 0.1003, 0.6373, 0.9856], ["O", 0.688, 0.6692, 0.7672], ["Hf", 0.6983, 0.6433, 0.8326], ["O", 0.6108, 0.2688, 0.593], ["Hf", 0.8502, 0.9295, 0.5114], ["O", 0.1668, 0.1209, 0.5641], ["O", 0.5712, 0.9351, 0.9542], ["Hf", 0.6007, 0.8483, 0.7705], ["O", 0.5354, 0.204, 0.5207], ["O", 0.7513, 0.8386, 0.9047], ["Hf", 0.4299, 0.4592, 0.859], ["O", 0.9346, 0.1575, 0.7486], ["O", 0.8534, 0.3704, 0.9812], ["O", 0.6211, 0.8266, 0.7066], ["O", 0.2385, 0.4997, 0.5208], ["Hf", 0.4848, 0.9108, 0.6784], ["O", 0.8395, 0.8011, 0.55], ["O", 0.5966, 0.0277, 0.7831], ["O", 0.9005, 0.8987, 0.45], ["O", 0.3321, 0.2791, 0.5677], ["O", 0.8708, 0.0658, 0.8235], ["Hf", 0.2719, 0.9043, 0.7617], ["O", 0.1094, 0.1914, 0.8004]]}, "structure_after_r2scan": {"lattice_angstrom": [[11.336, 0.0, 0.0], [0.0, 11.336, 0.0], [0.0, 0.0, 33.324]], "sites_fractional": [["Ga", 0.0044, 0.9973, 0.4212], ["Ga", 0.2109, 0.2221, 0.4291], ["Ga", 0.0063, 0.5201, 0.4199], ["Ga", 0.2431, 0.7321, 0.4205], ["Ga", 0.5079, 0.0165, 0.4184], ["Ga", 0.7318, 0.2258, 0.4213], ["Ga", 0.5191, 0.4809, 0.4323], ["Ga", 0.7592, 0.821, 0.4298], ["As", 0.1206, 0.3715, 0.3843], ["As", 0.3627, 0.1325, 0.3843], ["As", 0.1314, 0.8732, 0.3811], ["As", 0.3917, 0.6167, 0.3865], ["As", 0.6239, 0.3688, 0.3816], ["As", 0.874, 0.1191, 0.3804], ["As", 0.6212, 0.8804, 0.3785], ["As", 0.8566, 0.6394, 0.3879], ["Ga", 0.998, 0.2496, 0.3402], ["Ga", 0.2515, 0.0012, 0.3397], ["Ga", 0.9949, 0.7463, 0.3419], ["Ga", 0.2541, 0.4993, 0.3428], ["Ga", 0.4957, 0.2508, 0.3404], ["Ga", 0.7513, 0.0011, 0.3377], ["Ga", 0.497, 0.7441, 0.34], ["Ga", 0.7495, 0.5017, 0.3422], ["As", 0.125, 0.125, 0.2977], ["As", 0.375, 0.375, 0.2977], ["As", 0.125, 0.625, 0.2977], ["As", 0.375, 0.875, 0.2977], ["As", 0.625, 0.125, 0.2977], ["As", 0.875, 0.375, 0.2977], ["As", 0.625, 0.625, 0.2977], ["As", 0.875, 0.875, 0.2977], ["Ga", 0.0, 0.0, 0.2551], ["Ga", 0.25, 0.25, 0.2551], ["Ga", 0.0, 0.5, 0.2551], ["Ga", 0.25, 0.75, 0.2551], ["Ga", 0.5, 0.0, 0.2551], ["Ga", 0.75, 0.25, 0.2551], ["Ga", 0.5, 0.5, 0.2551], ["Ga", 0.75, 0.75, 0.2551], ["As", 0.125, 0.375, 0.2126], ["As", 0.375, 0.125, 0.2126], ["As", 0.125, 0.875, 0.2126], ["As", 0.375, 0.625, 0.2126], ["As", 0.625, 0.375, 0.2126], ["As", 0.875, 0.125, 0.2126], ["As", 0.625, 0.875, 0.2126], ["As", 0.875, 0.625, 0.2126], ["Ga", 0.0, 0.25, 0.1701], ["Ga", 0.25, 0.0, 0.1701], ["Ga", 0.0, 0.75, 0.1701], ["Ga", 0.25, 0.5, 0.1701], ["Ga", 0.5, 0.25, 0.1701], ["Ga", 0.75, 0.0, 0.1701], ["Ga", 0.5, 0.75, 0.1701], ["Ga", 0.75, 0.5, 0.1701], ["As", 0.125, 0.125, 0.1276], ["As", 0.375, 0.375, 0.1276], ["As", 0.125, 0.625, 0.1276], ["As", 0.375, 0.875, 0.1276], ["As", 0.625, 0.125, 0.1276], ["As", 0.875, 0.375, 0.1276], ["As", 0.625, 0.625, 0.1276], ["As", 0.875, 0.875, 0.1276], ["Ga", 0.0012, 0.0036, 0.0859], ["Ga", 0.2506, 0.25, 0.0835], ["Ga", 0.9988, 0.4986, 0.0851], ["Ga", 0.2572, 0.7452, 0.0855], ["Ga", 0.5034, 0.9992, 0.0858], ["Ga", 0.7551, 0.2455, 0.0849], ["Ga", 0.4958, 0.5027, 0.0827], ["Ga", 0.7473, 0.7483, 0.086], ["As", 0.1227, 0.3772, 0.0406], ["As", 0.3785, 0.1171, 0.0415], ["As", 0.1268, 0.8725, 0.047], ["As", 0.3837, 0.6415, 0.0365], ["As", 0.6258, 0.3676, 0.044], ["As", 0.8961, 0.1385, 0.0405], ["As", 0.6344, 0.8821, 0.0416], ["As", 0.8638, 0.619, 0.0441], ["Ga", 0.9837, 0.291, 0.9911], ["Ga", 0.2476, 0.9898, 0.0031], ["Ga", 0.9947, 0.749, 0.0094], ["Ga", 0.2173, 0.5378, 0.0052], ["Ga", 0.5061, 0.2433, 0.0012], ["Ga", 0.8001, 0.9819, 0.0061], ["Ga", 0.49, 0.8145, 0.9919], ["Ga", 0.7584, 0.4768, 0.001], ["O", 0.1336, 0.341, 0.8692], ["O", 0.1729, 0.5333, 0.7946], ["O", 0.509, 0.6912, 0.5191], ["O", 0.7736, 0.0374, 0.9511], ["O", 0.4063, 0.3952, 0.4568], ["O", 0.9782, 0.7377, 0.9218], ["O", 0.9796, 0.416, 0.8086], ["O", 0.0054, 0.4863, 0.9074], ["O", 0.3234, 0.5923, 0.852], ["O", 0.7556, 0.0594, 0.5247], ["O", 0.0386, 0.2702, 0.9398], ["Si", 0.7002, 0.2997, 0.6228], ["Si", 0.7221, 0.5617, 0.7335], ["O", 0.9773, 0.277, 0.524], ["O", 0.792, 0.9764, 0.6729], ["Si", 0.0662, 0.7332, 0.72], ["O", 0.4011, 0.8592, 0.8913], ["Hf", 0.0395, 0.0551, 0.8356], ["O", 0.3284, 0.9835, 0.6903], ["O", 0.6276, 0.5408, 0.4669], ["O", 0.6714, 0.5396, 0.9595], ["O", 0.78, 0.2717, 0.8019], ["O", 0.2642, 0.7456, 0.4778], ["Si", 0.2998, 0.8362, 0.9243], ["O", 0.0939, 0.5972, 0.7086], ["Si", 0.1941, 0.0636, 0.9211], ["O", 0.5579, 0.3164, 0.8582], ["Hf", 0.2851, 0.1494, 0.6843], ["Si", 0.8942, 0.6701, 0.5545], ["O", 0.2594, 0.7029, 0.9239], ["O", 0.6328, 0.4458, 0.7421], ["O", 0.3761, 0.06, 0.5961], ["Hf", 0.1688, 0.3552, 0.8137], ["Hf", 0.6008, 0.0406, 0.5012], ["O", 0.3681, 0.3328, 0.9028], ["O", 0.2351, 0.197, 0.632], ["O", 0.8042, 0.3913, 0.6134], ["O", 0.8504, 0.7044, 0.8303], ["O", 0.2671, 0.7552, 0.7966], ["O", 0.4102, 0.2613, 0.6998], ["Si", 0.0611, 0.2082, 0.7484], ["Hf", 0.787, 0.0976, 0.7707], ["O", 0.4042, 0.3553, 0.9826], ["O", 0.5335, 0.2392, 0.7732], ["O", 0.5475, 0.5209, 0.8179], ["O", 0.0169, 0.7091, 0.7673], ["O", 0.11, 0.9317, 0.8002], ["O", 0.4358, 0.8476, 0.7475], ["O", 0.971, 0.9118, 0.8655], ["O", 0.5173, 0.9433, 0.5457], ["O", 0.5669, 0.0474, 0.6678], ["Hf", 0.0004, 0.7829, 0.8243], ["O", 0.6325, 0.3627, 0.6612], ["O", 0.3204, 0.855, 0.5566], ["O", 0.9043, 0.8696, 0.9832], ["Hf", 0.4682, 0.1754, 0.8896], ["Hf", 0.871, 0.3932, 0.502], ["O", 0.1464, 0.1382, 0.719], ["O", 0.6009, 0.8002, 0.8286], ["Si", 0.4172, 0.9307, 0.5813], ["Hf", 0.4059, 0.8186, 0.5062], ["O", 0.7764, 0.9135, 0.7547], ["O", 0.0954, 0.1117, 0.4464], ["Hf", 0.5705, 0.2984, 0.7114], ["O", 0.5297, 0.7259, 0.9459], ["Si", 0.2795, 0.1654, 0.5862], ["Si", 0.3613, 0.4157, 0.9428], ["O", 0.1868, 0.9193, 0.9146], ["O", 0.356, 0.0648, 0.7669], ["Si", 0.865, 0.3626, 0.8301], ["Hf", 0.6228, 0.3658, 0.8065], ["Hf", 0.0868, 0.1502, 0.5105], ["O", 0.1734, 0.8247, 0.7202], ["O", 0.2305, 0.2458, 0.4842], ["O", 0.8159, 0.5738, 0.5282], ["O", 0.6263, 0.1119, 0.4433], ["O", 0.3396, 0.3626, 0.8195], ["Hf", 0.1034, 0.6219, 0.9233], ["Hf", 0.573, 0.841, 0.8948], ["Si", 0.6347, 0.0505, 0.9397], ["Hf", 0.0228, 0.5148, 0.7549], ["O", 0.4605, 0.5121, 0.9234], ["O", 0.9993, 0.4979, 0.4761], ["Hf", 0.7925, 0.8305, 0.7021], ["O", 0.6397, 0.5815, 0.5899], ["O", 0.9556, 0.7824, 0.6952], ["Si", 0.5763, 0.5971, 0.9323], ["Hf", 0.3412, 0.3658, 0.5107], ["O", 0.5651, 0.1741, 0.9508], ["Hf", 0.894, 0.8842, 0.9212], ["O", 0.4438, 0.1161, 0.8355], ["O", 0.3415, 0.8762, 0.9713], ["O", 0.0919, 0.3498, 0.7455], ["O", 0.8854, 0.6367, 0.6024], ["Si", 0.2263, 0.6435, 0.8223], ["O", 0.7504, 0.1729, 0.6371], ["Hf", 0.7569, 0.5536, 0.6276], ["Si", 0.7038, 0.0871, 0.6715], ["O", 0.3289, 0.1029, 0.9126], ["Si", 0.5889, 0.3098, 0.5426], ["O", 0.503, 0.4262, 0.536], ["O", 0.9064, 0.3003, 0.8714], ["O", 0.1621, 0.0804, 0.968], ["O", 0.8224, 0.3144, 0.4546], ["Hf", 0.6246, 0.5627, 0.5257], ["O", 0.4619, 0.8598, 0.6215], ["O", 0.6956, 0.8772, 0.478], ["O", 0.4591, 0.9493, 0.4674], ["O", 0.7109, 0.372, 0.5294], ["O", 0.2376, 0.4822, 0.9502], ["O", 0.7628, 0.4652, 0.8332], ["O", 0.6132, 0.6365, 0.8865], ["O", 0.6964, 0.165, 0.7143], ["O", 0.6025, 0.0408, 0.8914], ["Si", 0.0198, 0.3471, 0.9003], ["Hf", 0.1334, 0.6139, 0.4956], ["Si", 0.4735, 0.1106, 0.7889], ["O", 0.1136, 0.6791, 0.8519], ["O", 0.0055, 0.9999, 0.5102], ["O", 0.1241, 0.6282, 0.4338], ["O", 0.0285, 0.6688, 0.5382], ["O", 0.105, 0.1093, 0.8865], ["O", 0.8519, 0.5141, 0.7446], ["O", 0.7318, 0.6205, 0.6886], ["O", 0.0939, 0.6356, 0.9843], ["O", 0.6819, 0.6669, 0.7656], ["Hf", 0.6911, 0.6411, 0.8316], ["O", 0.6026, 0.2741, 0.5894], ["Hf", 0.8517, 0.925, 0.5087], ["O", 0.1743, 0.1131, 0.5595], ["O", 0.5662, 0.9326, 0.9534], ["Hf", 0.597, 0.8467, 0.7693], ["O", 0.5386, 0.2018, 0.5169], ["O", 0.7469, 0.8306, 0.9031], ["Hf", 0.4268, 0.4576, 0.8588], ["O", 0.9275, 0.1632, 0.7433], ["O", 0.8563, 0.3751, 0.9785], ["O", 0.6146, 0.823, 0.7051], ["O", 0.2384, 0.5008, 0.518], ["Hf", 0.4757, 0.9029, 0.6773], ["O", 0.8394, 0.7995, 0.5488], ["O", 0.5928, 0.0266, 0.7809], ["O", 0.9016, 0.8919, 0.4473], ["O", 0.3357, 0.2759, 0.5636], ["O", 0.8748, 0.0644, 0.8176], ["Hf", 0.2681, 0.9003, 0.7617], ["O", 0.103, 0.1889, 0.7964]]}, "definitions": "The barrier for holes is the channel's valence edge less the insulator's, and that for electrons is the insulator's conduction edge less the channel's. By our own rule, the glass's valence edge passes over one filled level for every 20 anions, which in oxides usually puts it 0.2 to 0.7 eV under the highest, and with nitrogen can put it further. Its conduction edge passes over up to as many empty levels that are spread over fewer than ten atoms.", "run_times": ["r²SCAN and HSE06 on the channel's crystal in our DFT code (8 atoms): 46 s on 16 vCPUs (Intel Xeon).", "melt, quench and vibrations of the glass with PET-MAD, 6 runs (105 atoms): 1,187 to 1,259 s each on 4 vCPUs (Intel Xeon).", "r²SCAN relaxation of the glass in our DFT code, 6 runs (105 atoms): 178 to 429 s each on 16 vCPUs (AMD EPYC, Intel Xeon).", "levels of the glass in our DFT code, once with HSE06 and twice with dielectric-dependent PBE0, 6 runs (105 atoms): 356 to 573 s each on 16 vCPUs (AMD EPYC, Intel Xeon).", "melt and quench of the insulator on the channel with PET-MAD, 10 runs (235 atoms): 519 to 1,441 s each on 16 vCPUs (AMD EPYC, Intel Xeon).", "r²SCAN relaxation of the stack in our DFT code, 10 runs (235 atoms): 245 to 468 s each on 16 vCPUs (AMD EPYC, Intel Xeon)."]}